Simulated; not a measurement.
{"formula": "La2YRhO6", "space_group": "P2_1/c", "property": "point defect", "of": {"defect": "Rh on Y's site"}, "method": {"name": "DD-RSH-CAM supercell at one k-point, with the atoms held where r²SCAN left them after a search in PBEsol, and corrected for its size", "program": "VASP 6.6.1, with our DFT code for the band gap and the permittivities, and pydefect 0.10.1 for the correction"}, "notes": ["Charges from +2 to −4 were calculated, in a supercell of 80 atoms whose images lie 11.4 Å apart. There, at one mean-value k-point, away from Γ, VASP relaxed 26 defect structures with PBEsol, and then, with r²SCAN, the best at each charge that the defect held. A relaxation stops, often at its first step in the second functional, once it is predicted to gain under 4 meV more in the first or 8 meV in the second, and that gain is counted. One that runs out of steps may have up to 50 meV left. The size correction (after Kumagai and Oba) uses a static permittivity of 21 to 23 by axis.", "VASP then ran DD-RSH-CAM on six of the defect's structures and on the perfect cell, with the atoms held. Those are the states that were stable in r²SCAN or might become so, with any other spin that lay lowest in PBEsol but that neither of the two could hold, and the hybrid hasn't tested any other charge. The valence-band top is the perfect cell's highest level, moved by r²SCAN's step from its k-point to the true top, and the gap of 4.9 eV is DD-RSH-CAM's by our DFT code. DD-RSH-CAM's share of exact exchange falls from 100% at short range to 19% at long range, which is the inverse of the crystal's electronic permittivity, and is half way between at 0.3 Å. Where a band edge is made of d levels whose shell isn't full, DD-RSH-CAM's gap can be far too wide: by 1 to 3 eV in the monoxides from MnO to NiO (Liu et al., 2020, J. Phys.: Condens. Matter 32, 015502). In our tests it is 0.7 eV too wide in TiO₂, whose shell is empty, and in LiCoO₂, whose cobalt has no moment, it is 6.5 eV where HSE06 gives 4.2.", "Where Rh has a partly filled d or f shell, its levels are less sure, since its structures and spins come from semilocal functionals, and a hybrid too can misplace such a shell.", "Each charge's spin was chosen at a k-point that splits degenerate levels, and in PBEsol unless another came close there, so a higher one may be the true one. An electron that might trap itself beside it wasn't sought. Only the nearest neighbours are listed, so longer bonds may be left out.", "The remaining notes are on the crystal's structure and ground state.", "In our tests on compounds of Rh, Ir, Pd, Pt or Au with oxygen or a halogen, the gap in r²SCAN was typically 30 to 50% narrower than HSE06's, which may itself be too wide."], "caution": "Some of these results are doubtful; see the notes after them.", "values": {"host_band_gap_eV": 4.95, "stable_charges": null, "transition_levels": [{"charges": "+1/0", "above_valence_band_eV": null, "below_conduction_band_eV": null}, {"charges": "0/-1", "above_valence_band_eV": 2.64, "below_conduction_band_eV": 2.3}, {"charges": "-1/-2", "above_valence_band_eV": 3.07, "below_conduction_band_eV": 1.88}, {"charges": "-2/-3", "above_valence_band_eV": null, "below_conduction_band_eV": null}, {"charges": "-3/-4", "above_valence_band_eV": null, "below_conduction_band_eV": null}]}, "structure": {"cell": {"a": 5.712, "b": 5.904, "c": 9.88, "beta": 124.25}, "sites": [["La", "4e", 0.2673, 0.0536, 0.7509], ["Y", "2a", 0, 0, 0], ["Rh", "2d", 0.5, 0, 0.5], ["O", "4e", 0.1536, 0.0382, 0.2612], ["O", "4e", 0.2649, 0.6949, 0.0554], ["O", "4e", 0.3678, 0.2098, 0.0563]], "relaxed_in": "r²SCAN", "starting_structure": "a calculated one from the Alexandria database"}, "ground_state": {"method": "r²SCAN", "program": "our DFT code", "energy_above_hull_meV_per_atom": 32, "magnetic_order": "none"}, "notes_on_the_results": {"notes": ["The study in r²SCAN has these doubts. At a charge of −3, but for the move of the conduction-band bottom to HSE06's, electrons are bound hardly more deeply than in the perfect crystal, if at all, and may lie on the host. So that charge isn't counted. A hole traps itself beside it by 0.36 eV, and in the perfect crystal by 0.46 eV, so the defect hardly binds it, and the energy and levels at a charge of +1 aren't counted. Whether a charge more negative than −2 is stable isn't known, since that turns on an energy that this method can't give. The hybrid ran only on its structures, so a level beside a charge of +1 and −3 isn't settled here either.", "As the Fermi level rises through the gap, the defect's charge seems to go from +1 to 0, then −1, then −2, then −3, then −4. (+1/0) isn't settled, and came out 0.91 eV above the valence-band top and 4.04 eV below the conduction-band bottom. (0/−1) lies 2.64 eV above the valence-band top and 2.30 eV below the conduction-band bottom. (−1/−2) lies 3.07 eV above the valence-band top and 1.88 eV below the conduction-band bottom. (−2/−3) isn't settled, and came out 3.66 eV above the valence-band top and 1.29 eV below the conduction-band bottom. (−3/−4) isn't settled, and came out 4.21 eV above the valence-band top and 0.73 eV below the conduction-band bottom.", "Counting from the valence-band top, the study from r²SCAN's energies, in HSE06's gap of 3.6 eV, has (+1/0) at 0.36 eV; (0/−1) at 2.10 eV; (−1/−2) at 2.26 eV; (−2/−3) at 3.13 eV; (−3/−4) at 3.25 eV. That puts (+1/0) 3.27 eV, (0/−1) 1.53 eV, (−1/−2) 1.37 eV, (−2/−3) 0.50 eV and (−3/−4) 0.38 eV below HSE06's conduction-band bottom. That study's energy at a charge of +1 isn't plain r²SCAN's, whose self-interaction tends to spread a carrier. The trapped hole's energy is taken from its orbital, as calculated in the same structure without that carrier. Not all of that study's levels are settled.", "At a charge of 0, it has 6 O at 2.12 Å, where Y had 6 O at 2.22 Å. At a charge of −1, with one unpaired electron and 77% of the atoms' spin on one Rh, it has 6 O at 2.14 to 2.31 Å, where Y had 6 O at 2.22 Å. At a charge of +1, with one unpaired electron and 83% of the atoms' spin on one Rh, it has 6 O at 2.11 Å, where Y had 6 O at 2.22 Å. At a charge of −2, with two unpaired electrons and 79% of the atoms' spin on one Rh, it has 6 O at 2.23 to 2.29 Å, where Y had 6 O at 2.22 Å. At a charge of −3, with one unpaired electron and 83% of the atoms' spin on two Rh, it has 6 O at 2.17 to 2.33 Å, where Y had 6 O at 2.22 Å.", "At a charge of −2, DD-RSH-CAM leaves a force of 1.0 eV/Å, net of any in the perfect cell, on an atom, so that state might gain up to some tenths of an eV by relaxing. With self-interaction taken out, the study in r²SCAN traps a hole 0.36 eV from the valence-band top, at a charge of +1. Methods can differ by half an eV or more on such a carrier, even on one structure.", "In r²SCAN another spin lay about as low at a charge of −3. The hybrid may not have been run with that spin, so such a charge may be more stable than it seems here."], "on_the_method": {"known_error": "This sort of defect wasn't checked systematically, but donors' levels deeper than 0.1 eV were 0.4 eV from measured ones on average, and anion vacancies' 0.2 eV."}}, "run_times": {"this_property": ["Our DFT code, r²SCAN DFPT permittivity and Born charges with their ground state (20 atoms, 60 k-points, further k-points of its own for the field's response): 22 s on 16 vCPUs (Intel Xeon).", "Our DFT code, RPA@r²SCAN dielectric matrix at one q-point with its ground state (20 atoms, 2 k-points, 1,149 empty bands, 150 eV screening cutoff): 46 s on 16 vCPUs (Intel Xeon).", "Our DFT code, DD-RSH-CAM single point (20 atoms, 36 k-points): 2.2 min on 16 vCPUs (Intel Xeon).", "Our DFT code, DD-RSH-CAM's screened stand-in single point with band energies (20 atoms, 36 k-points, bands at 6 k-points): 5.9 min on 16 vCPUs (Intel Xeon).", "Our DFT code, r²SCAN single point (20 atoms, 36 k-points): 19 s on 4 vCPUs (Intel Xeon).", "Our DFT code, HSE06 single point with band energies (20 atoms, 36 k-points, bands at 6 k-points): 3.5 min on 16 vCPUs (Intel Xeon).", "Our DFT code, r²SCAN single point with band energies (20 atoms, 80 k-points, bands at 4 k-points): 24 s on 4 vCPUs (Intel Xeon).", "Our DFT code, r²SCAN DFPT Γ-point phonons, permittivity and Born charges with their ground state (20 atoms, 60 k-points, further k-points of its own for the field's response): 96 s on 16 vCPUs (Intel Xeon).", "pydefect, finite-size charge corrections, 39 runs: 1 to 3 s each on 4 vCPUs, summing to 85 s.", "Its runs, timed or not, include those on the perfect crystal, and the semilocal search for the defect's structures."]}}